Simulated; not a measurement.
{"formula": "ScW2Fe9", "space_group": "R-3m", "property": "magnetic ground state among collinear orders", "method": {"name": "r²SCAN", "program": "dft", "known_error": "On metals of V to Ni other than oxides and halides in our tests, it told rightly whether a magnet has a net moment or is an antiferromagnet in 82 of 96, made strong magnets' net moments 14% too large on average, and gave moments to 13 of 22 that have no magnetic order. Its competing phases and elements may have used any of our builds. Put on one zero, their energies agreed within 0.13 meV per atom in nine of ten, but about one magnetic run in fifty ended in another state."}, "notes": ["The moments are spins alone, and a site's is that within a sphere whose radius is about 0.4 of its atom's shortest bond.", "A label such as Fe1 counts that element's sites, in the structure's order.", "The values with spin–orbit coupling rest on a further run, with no atom moved and the spins started along c. All the others leave it out.", "The polarisation is averaged over about 0.1 eV.", "Moments that are too large can reverse the polarisation's sign, as they do in iron.", "r²SCAN puts the magnetic metals Cr, Fe and Co too low in energy beside many of their compounds, so one that has been made can seem unstable, most of all where that element is among its competing phases.", "In our tests r²SCAN made most magnetic metals' net moments too large, a few by over half. A weak moment can be several times too large, and even a large one may not be real."], "caution": "Some of these results are doubtful; see the notes after them.", "values": {"magnetic_order": "ferromagnetic", "kind_of_order_is_decided_in_this_method": true, "net_moment_μB_per_formula_unit": 20.11, "magnetisation_T": 1.49, "site_moments_μB": {"Sc": -0.41, "W": -0.25, "Fe1": 2.37, "Fe2": 2.64, "Fe3": 2.5}, "spin_polarisation_at_fermi_level_percent": 26, "with_spin_orbit": {"sizes_of_spin_moments_μB": {"Sc": 0.41, "W": 0.25, "Fe": {"from": 2.36, "to": 2.64}}, "net_spin_moment_μB_per_formula_unit": 20.13}, "without_it_on_the_same_k_points": {"sizes_of_spin_moments_μB": {"Sc": 0.41, "W": 0.25, "Fe": {"from": 2.37, "to": 2.64}}, "net_spin_moment_μB_per_formula_unit": 20.15}, "list_of_orders": [{"order": "parallel spins", "energy_meV_per_magnetic_atom": 0}, {"order": "spins opposed in half of the Fe1–Fe3 pairs at 2.38 Å, half of the Fe2–Fe3 pairs at 2.44 Å and half at 2.46 Å", "energy_meV_per_magnetic_atom": 124}, {"order": "spins opposed in none of the Fe1–Fe3 pairs at 2.38 Å, none of the Fe2–Fe3 pairs at 2.44 Å and all at 2.46 Å", "energy_meV_per_magnetic_atom": 127}, {"order": "spins opposed in all of the Fe1–Fe3 pairs at 2.38 Å, all of the Fe2–Fe3 pairs at 2.44 Å and none at 2.46 Å", "energy_meV_per_magnetic_atom": 235}]}, "structure": {"cell": {"a": 4.81, "c": 23.628}, "sites": [["Sc", "3a", 0, 0, 0], ["W", "6c", 0, 0, 0.1475], ["Fe", "3b", 0, 0, 0.5], ["Fe", "6c", 0, 0, 0.3332], ["Fe", "18h", 0.1654, 0.8346, 0.2479]], "relaxed_in": "r²SCAN", "starting_structure": "a calculated one from the Alexandria database"}, "ground_state": {"method": "r²SCAN", "program": "dft", "energy_above_hull_meV_per_atom": 130}, "notes_on_the_results": {"notes": ["By their coarse meshes of k-points, the list's energies can be several meV off.", "The opposed moments on Sc are too small to count in the order's name, and over 0.5 μB they would make it ferrimagnetic.", "This is the lowest state found from 20 collinear starts. The list's distances and energies, per Fe, are from rougher runs with fewer k-points, on the structure relaxed from parallel spins. With the two compared states relaxed and with the full k-points, the best other state lies 109 meV per Fe higher. The list leaves out further states, from +135 up."]}}